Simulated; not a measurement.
{"formula": "InSb", "space_group": "F-43m", "property": "point defect", "of": {"defect": "O on Sb's site"}, "method": {"name": "r²SCAN+rVV10 supercell at one k-point, searched from several starting structures in PBEsol, corrected for its size, and set against HSE06's band edges, with the energies of the states that are stable or nearly so from a larger supercell of 128 atoms", "program": "VASP 6.6.1, with our DFT code for the band edges and the permittivity, and pydefect 0.10.1 for the correction", "known_error": "Twenty donors' levels were 0.15 eV from measured ones on average, but the seven deeper than 0.1 eV were 0.4 off and the worst 1.4; formation energies were 0.5 eV off for Schottky and Frenkel pairs, nearly all in halides, and a like calculation of neutral oxygen vacancies was 0.8 eV off; those tests had no larger supercell."}, "notes": ["Charges from +1 to −3 were calculated, in a supercell of 54 atoms whose images lie 13.8 Å apart. There, at one mean-value k-point, away from Γ, VASP relaxed 15 defect structures with PBEsol, and then, with r²SCAN+rVV10, the best at each charge that the defect held. A relaxation stops, often at its first step in the second functional, once it is predicted to gain under 4 meV more in the first or 8 meV in the second, and that gain is counted. One that runs out of steps may have up to 50 meV left. The size correction (after Kumagai and Oba) uses a static permittivity of 16.0, from our DFT code's perturbation theory with r²SCAN. That functional gives this crystal a direct gap of only 0.12 eV, so the permittivity is a rough one, from a coarse k-mesh that avoids the points of high symmetry.", "O₂ is taken as no richer than at 1000 K and 1 bar, and all else is at 0 K.", "Only the nearest neighbours are listed, so longer bonds may be left out.", "The remaining notes are on the crystal's structure and ground state.", "With spin–orbit coupling a gap in r²SCAN+rVV10 is usually too narrow, so it needn't be nearer the real one than the gap without."], "caution": "Some of these results are doubtful; see the notes after them.", "values": {"host_band_gap_eV": 0.36, "stable_charges": null, "transition_levels": [{"charges": "0/-1", "above_valence_band_eV": null, "below_conduction_band_eV": null}], "formation_energy_with_fermi_level_at_valence_band_top_eV": {"0": null, "-1": 2.63, "-2": 3.63}, "formation_energy_with_fermi_level_in_mid_gap_eV": null, "growth_for_these_energies": {"favours_the_defect": "most", "chemical_potentials_from_elements_at_0_K_eV": {"O": -3.18, "Sb": -0.4}, "in_equilibrium_with": ["elemental In", "solid In₂O₃ from the Materials Project"]}}, "structure": {"cell": {"a": 6.521}, "sites": [["In", "4a", 0, 0, 0], ["Sb", "4c", 0.25, 0.25, 0.25]], "relaxed_in": "r²SCAN+rVV10", "starting_structure": "a measured one from the Crystallography Open Database"}, "ground_state": {"method": "r²SCAN+rVV10", "program": "our DFT code", "energy_above_hull_meV_per_atom": 0, "magnetic_order": "none"}, "notes_on_the_results": {"notes": ["Aligned by the mean electrostatic potential, HSE06's valence-band top lies 0.13 eV below r²SCAN+rVV10's, and its conduction-band bottom 0.13 eV above r²SCAN+rVV10's, whose gap is 0.11 eV with the supercell's settings. Spin–orbit coupling is left out, and may narrow that gap by up to a few tenths of an eV. Unless it is said below, a deep level stays put while those edges move, so its depth changes by that edge's shift.", "With r²SCAN+rVV10, VASP also relaxed the states that are stable or nearly so in a larger supercell, of 128 atoms whose images lie 18.4 Å apart, and corrected them likewise. That changed their energies by 0.00 eV at −1. The results include those changes, while the structures and any other state's energy are the first cell's. Counting from the valence-band top, the first cell alone gave (0/−1) shallow, about 0.017 eV from the valence-band top by a hydrogen-like model. Not all of that is settled.", "At a charge of −1, it has 4 In at 2.30 to 2.33 Å, where Sb had 4 In at 2.82 Å.", "By a count of its electrons it could be a donor, but no run at a positive charge gave a state that is counted. r²SCAN's valence band lies above HSE06's, and may cover a donor level. So any level near that band may be wrong, and a positive charge may be stable. The hole at a charge of 0 may then be deep, so that charge's energy and levels aren't settled. That charge may be the lowest in mid-gap, so the energy there isn't settled.", "These numbers aren't settled, and are only for information. The charges that came out stable are 0 and −1. With the Fermi level at the valence-band top, the formation energy came out at 2.61 eV at a charge of 0. Counted from the valence-band top, the runs put the level (0/−1) at 0.02 eV. In mid-gap the formation energy came out at 2.44 eV.", "With the Fermi level at the valence-band top, the formation energy is 4.37 eV at a charge of −3. By these runs that charge is never stable, and in a larger cell the defect may not keep it.", "The remaining notes are on the crystal's structure and ground state.", "In r²SCAN+rVV10, a gap as narrow as this crystal's is often half the real one, or less."]}, "run_times": {"this_property": ["Our DFT code, r²SCAN single point, 2 runs (2 atoms): 3 s (8×8×8 k-mesh) and 7 s (5×5×5 k-mesh) on 4 vCPUs (Intel Xeon).", "Our DFT code, r²SCAN single point with band energies, 4 runs (2 atoms, 7×7×7 k-mesh): from 4 s (bands at 4 k-points) to 12 s (bands at 2 k-points) on 4 vCPUs (Intel Xeon), summing to 30 s.", "Our DFT code, HSE06 single point (2 atoms, 6×6×6 k-mesh): 5 s on 16 vCPUs (Intel Xeon).", "Our DFT code, HSE06 single point with band energies, 3 runs (2 atoms, 6×6×6 k-mesh, bands at 2 k-points): 9 to 46 s each on 16 vCPUs (Intel Xeon), summing to 65 s.", "Our DFT code, r²SCAN DFPT permittivity and Born charges with their ground state (2 atoms, 5×5×5 k-mesh): 37 s on 4 vCPUs (Intel Xeon).", "Our DFT code, r²SCAN DFPT Γ-point phonons with their ground state (2 atoms, 5×5×5 k-mesh): 40 s on 4 vCPUs (Intel Xeon).", "pydefect, finite-size charge corrections, 17 runs: 1 to 3 s each on 4 vCPUs (AMD EPYC), summing to 39 s.", "Its runs, timed or not, include those on the perfect crystal, and any on an element, but not those behind its hull of competing phases."]}}